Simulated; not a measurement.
{"formula": "Mg7Ag2In", "space_group": "P3m1", "property": "orbital make-up of the electronic states", "method": {"name": "r²SCAN, with Löwdin's projections of the states", "program": "our DFT code", "known_error": "In our tests on 61 crystals, our DFT code and VASP agreed within 0.05 eV on a centre and 1 point on a share nine times in ten, but another choice of orbitals often changes a share by 10 to 60% of itself, and typically moves a centre by 0.1 eV, or by 0.3 for an early metal's d and 0.7 for a metal's p."}, "notes": ["Our DFT code projects the states on free atoms' orbitals, made orthogonal by Löwdin's method, and our own script averages over energy, so counts and shares are approximate.", "A shell's centre is the mean energy of the middle 80% of its filled states, over all its element's atoms, and its marks are the means around their 10% and 90% points. Its count includes its share of the bonds, so a formally empty shell has one too.", "Energies are from the Fermi level, and states are counted down to −12 eV, or −17 for In 5s and In 5p. A shell may have gaps between its marks, so its centre is a mean and needn't be a level. Weight in a distant band can pull a mark far out, and the centre too.", "Densities of states are of both spins, and are converged to about 5%, except beside narrow peaks and in dips. Those at the Fermi level are averaged over about 0.1 eV, so beside a steep edge they take in its tail.", "These states are calculated without spin–orbit coupling, which would split In 5p."], "caution": "Some of these results are doubtful; see the notes after them.", "structure": {"cell": {"a": 4.736, "c": 11.53}, "sites": [["Mg", "1a", 0, 0, 0], ["Mg", "1a", 0, 0, 0.2558], ["Mg", "1a", 0, 0, 0.5318], ["Mg", "1b", "1/3", "2/3", 0.3567], ["Mg", "1b", "1/3", "2/3", 0.8515], ["Mg", "1c", "2/3", "1/3", 0.1398], ["Mg", "1c", "2/3", "1/3", 0.6951], ["Ag", "1a", 0, 0, 0.7665], ["Ag", "1b", "1/3", "2/3", 0.1061], ["In", "1c", "2/3", "1/3", 0.426]], "relaxed_in": "r²SCAN", "starting_structure": "a calculated one from the Alexandria database"}, "values": {"filled_shells": {"Ag 4d": {"electrons_per_atom": 9.9, "centre_eV": -5.38, "lower_mark_eV": -5.6, "upper_mark_eV": -5.1}, "In 5s": {"electrons_per_atom": 1.7, "centre_eV": -5.92, "lower_mark_eV": -7.8, "upper_mark_eV": -2.4}, "In 5p": {"electrons_per_atom": 3.9, "centre_eV": -2.3, "lower_mark_eV": -4.8, "upper_mark_eV": -0.5}}, "states_at_the_fermi_level_per_eV_per_atom": 0.35, "mean_states_per_eV_per_atom_in_ranges_from_the_fermi_level": {"−1.5 to 0 eV": 0.37, "−0.3 to 0 eV": 0.39, "0 to 0.3 eV": 0.32, "0 to 1.5 eV": 0.33}, "shares_at_the_fermi_level_percent": {"In 5p": 17, "In 5s": 1, "Ag 4d": 1, "the rest": 80}, "states_at_the_fermi_level_per_eV_per_atom_of_its_element": {"Ag 4d": 0.02, "In 5s": 0.041, "In 5p": 0.62}}, "ground_state": {"method": "r²SCAN", "program": "our DFT code", "energy_above_hull_meV_per_atom": 79, "magnetic_order": "none"}, "notes_on_the_results": {"notes": ["Within 1.5 eV of the Fermi level the density of states, per eV and atom and averaged over about 0.1 eV, is highest (0.41) at −1.35 eV. Within 1.5 eV of the Fermi level it is lowest (0.31) at +1.35 eV.", "The rest of the states lies in shells that aren't named, such as most elements' outer s, or in no orbital, as between the atoms. At the Fermi level it is so large that the named shells are a poor description. Most metals' empty p shells aren't projected on, so their neighbours' counts and shares take in part of that weight."]}, "run_times": {"this_property": ["Our DFT code, r²SCAN single point with density of states (10 atoms, 243 k-points, 1,536-point k-mesh for the density of states): 22 s on 16 vCPUs (AMD EPYC)."]}}